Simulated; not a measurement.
{"formula": "CaSn2Se3", "space_group": "P-3m1", "property": "spin–orbit splittings at the band edges", "method": {"name": "r²SCAN with spin–orbit coupling", "program": "dft", "known_error": "In our tests on 11 semiconductors with no atom heavier than tellurium, r²SCAN's split-off energies were typically 5% under the measured ones (in Carrier and Wei, arXiv:cond-mat/0403409), while its gaps are usually too narrow, and its spin splittings have had only one test against measurement (Sakano et al., arXiv:1205.3005)."}, "notes": ["The bands, and so the gap, were made self-consistent with spin–orbit coupling, with no atom moved.", "The crystal has an inversion, which with time reversal keeps every level twofold, so no band's spins are split."], "caution": "The crystal's structure or ground state is in some doubt; see the notes after the results.", "values": {"r²SCAN_gap_without_the_coupling_eV": 0.51, "r²SCAN_gap_with_the_coupling_eV": 0.45, "valence_top_at": "Γ", "conduction_bottom_at": "Γ", "valence_spin_splitting_meV": 0, "valence_spin_splitting_coefficient_α_eV_Å": 0, "conduction_spin_splitting_meV": 0, "conduction_spin_splitting_coefficient_α_eV_Å": 0}, "structure": {"cell": {"a": 4.227, "c": 10.434}, "sites": [["Ca", "1a", 0, 0, 0], ["Sn", "2d", "1/3", "2/3", 0.333], ["Se", "1b", 0, 0, 0.5], ["Se", "2d", "1/3", "2/3", 0.8387]], "relaxed_in": "r²SCAN+rVV10", "starting_structure": "a calculated one from the Open Quantum Materials Database"}, "ground_state": {"method": "r²SCAN+rVV10", "program": "dft", "energy_above_hull_meV_per_atom": 69, "magnetic_order": "none"}, "notes_on_the_results": {"notes": ["Without the coupling, neither edge is a threefold level that lies clear of the other bands, so no split-off energy is given.", "The remaining notes are on the crystal's structure and ground state.", "In r²SCAN+rVV10, a gap as narrow as this crystal's is often half the real one, or less."]}, "run_times": {"this_property": ["r²SCAN single point, 2 runs (6 atoms): 6 s (72 k-points) and 7 s (243 k-points) on 4 vCPUs (AMD EPYC).", "r²SCAN single point with band energies, 2 runs (6 atoms, 144 k-points): 6 s (bands at 4 k-points) and 11 s (bands at 122 k-points) on 4 vCPUs (AMD EPYC).", "r²SCAN+SOC single point with band energies (6 atoms, 144 k-points, with a search for the band edges over many further k-points): 9 s on 16 vCPUs (Intel Xeon).", "Together these used 4.4 vCPU-minutes."]}}